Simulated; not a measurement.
{"formula": "K6PaO6", "space_group": "R-3", "property": "electric field gradients and quadrupole couplings", "method": {"name": "r²SCAN", "program": "dft", "known_error": "In our tests on 74 crystals, none a known magnet or with a U, 83 quadrupole couplings lay typically 10% from the measured ones, but small ones can be far off, and in four salts with nearly degenerate d orbitals Fe's Mössbauer splittings were mostly 1.6 to 3 times too large."}, "notes": ["The gradients are for atoms at rest. Vzz is the tensor's principal value of largest size. A coupling is the size of eQVzz/h, for the isotope's tabulated quadrupole moment Q (Stone, IAEA, INDC(NDS)-0833, 2021).", "Spin–orbit coupling is left out, which can move the gradients at and beside Pa. In our tests it moved some heavy elements' by next to nothing, and Bi's in Bi₂Se₃ by over half.", "The gradients are those of the magnetic state, whose order, uneven filling of the orbitals or slight distortion can give a site a gradient or an asymmetry that the structure's symmetry forbids. Where it makes a site's atoms differ, the largest is given. An NQR line leaves out the hyperfine field of that order, which would split it.", "The remaining notes are on the crystal's structure and ground state.", "Few compounds of Pa have been made, so a missing competing phase is likelier than usual.", "The ground state's two gaps alone don't show whether spin–orbit coupling has inverted the bands.", "By the formula's charges, its anions' p bands have holes, which r²SCAN tends to spread too far. A real crystal would probably trap those, on single anions or between two, and so have a wider gap.", "r²SCAN can choose the wrong magnetic order, or give one to a crystal that really has none."], "caution": "Some of these results are doubtful; see the notes after them.", "values": {"sites": {"K": {"Vzz_1e21_V_per_m2": 4.38, "asymmetry": 0.92, "Vzz_axis": "at 76° to its shortest bond (to O)", "isotope": "39K", "quadrupole_coupling_size_MHz": 6.39, "highest_NQR_line_MHz": 3.61}, "Pa": {"Vzz_1e21_V_per_m2": null}, "O": {"Vzz_1e21_V_per_m2": 4.7, "asymmetry": 0.16, "isotope": "17O", "quadrupole_coupling_size_MHz": 2.91, "highest_NQR_line_MHz": 0.868}}}, "structure": {"cell": {"a": 10.199, "c": 8.385}, "sites": [["K", "18f", 0.0463, 0.2603, 0.6624], ["Pa", "3a", 0, 0, 0], ["O", "18f", 0.037, 0.1867, 0.1551]], "relaxed_in": "r²SCAN", "starting_structure": "a guess, made by putting other elements into another crystal's structure, and relaxing or resizing it with learned potentials"}, "ground_state": {"method": "r²SCAN", "program": "dft", "energy_above_hull_meV_per_atom": 23, "magnetic_order": "ferromagnetic", "kind_of_order_is_decided_in_this_method": false}, "notes_on_the_results": {"notes": ["In 10²¹ V/m², Vzz comes out as +107 (asymmetry 0.00) at Pa. That isn't given as a value, since the f shell may be partly filled, and this calculation can't be relied on for which of its orbitals are filled.", "Where the asymmetry is near 1, Vzz's sign and axis say little.", "The remaining notes are on the crystal's structure and ground state.", "The magnetic order is undecided, since a rougher run with opposed spins, which are slight within the atomic spheres, ended near or below parallel spins and wasn't followed up."]}, "run_times": {"this_property": ["r²SCAN single point with electric field gradients (13 atoms, 160 k-points, spin-polarised): 21 s on 16 vCPUs (Intel Xeon)."]}}